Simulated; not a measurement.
{"formula": "YPtAs", "space_group": "P6_3/mmc", "property": "band gap", "method": {"name": "HSE06, without phonons or spin–orbit coupling, but for the values that name the coupling", "program": "dft", "known_error": "In our tests HSE06 closed several narrow gaps, of up to 0.3 eV, and an optical one of 0.75 eV. A zero can also be false where the real crystal has a lower symmetry."}, "values": {"band_gap_eV": 0.0, "band_gap_with_spin_orbit_eV": 0.0}, "structure": {"cell": {"a": 4.268, "c": 15.354}, "sites": [["Y", "2a", 0, 0, 0], ["Y", "2b", 0, 0, 0.25], ["Pt", "4f", "1/3", "2/3", 0.1346], ["As", "4f", "1/3", "2/3", 0.6172]], "relaxed_in": "r²SCAN", "starting_structure": "a calculated one from the Materials Project"}, "ground_state": {"method": "r²SCAN", "program": "dft", "energy_above_hull_meV_per_atom": 0, "band_gap_eV": 0.0, "band_gap_with_spin_orbit_eV": 0.0, "magnetic_order": "none"}, "notes_on_the_results": {"notes": ["When HSE06 is made self-consistent with spin–orbit coupling, there is still no gap."]}, "run_times": {"this_property": ["HSE06 single point with band energies (12 atoms, 98 k-points, bands at 3 k-points): 1.8 min on 16 vCPUs (AMD EPYC).", "r²SCAN+SOC single point with band energies (12 atoms, 192 k-points, with a search for the band edges over many further k-points): 17 s on 16 vCPUs (AMD EPYC).", "HSE06+SOC single point with band energies (12 atoms, 98 k-points, bands at 2 k-points): 6.6 min on 32 vCPUs (AMD EPYC).", "Together these used 4.1 vCPU-hours."]}}